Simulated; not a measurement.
{"formula": "B4C", "space_group": "Cm", "property": "phonon-limited carrier mobility", "of": {"carriers": "electrons"}, "method": {"name": "Iterated Boltzmann equation with all phonons and electron–phonon matrix elements in PBEsol at the structure given, dipoles and quadrupoles included, on bands that our own script fitted to HSE06's, without spin–orbit coupling", "program": "ABINIT 10.8.3, and our DFT code for HSE06's bands", "known_error": "It leaves out defects, dopants and two-phonon scattering, and in our tests on ten mobilities it gave 0.7 to 3.2 times the measured value, and typically 1.7 times."}, "notes": ["The conductivity mass is the harmonic mean over three axes.", "Values without an axis are means over directions.", "The remaining notes are on the crystal's structure and ground state.", "The gap in r²SCAN is typically 20 to 30% too narrow, by our tests."], "caution": "Some of these results are doubtful; see the notes after them.", "values": {"drift_mobility_300K_cm2_per_V_s": 300, "principal_drift_mobility_300K_cm2_per_V_s": [170, 300, 430], "weighted_mobility_300K_cm2_per_V_s": 600, "diffusion_coefficient_300K_cm2_per_s": 7.8, "momentum_relaxation_time_300K_fs": 110, "acoustic_branches_share_of_resistance_to_nearest_5_percent": null, "conductivity_mass_300K_in_electron_masses": 0.67, "principal_conductivity_mass_300K_in_electron_masses": [0.43, 0.68, 1.5], "density_of_states_mass_of_all_valleys_300K_in_electron_masses": 1.6, "effective_density_of_states_300K_1e19_per_cm3": 5.0, "modelled_seebeck_coefficient_at_1e18_per_cm3_300K_microvolt_per_K": -530, "modelled_highest_power_factor_300K_microwatt_per_cm_K2": 97, "electronic_permittivity": 6.4, "static_permittivity": 7.6, "highest_phonon_energy_meV": 206}, "structure": {"cell": {"a": 8.753, "b": 5.594, "c": 5.045, "beta": 118.8}, "sites": [["B", "2a", 0, 0, 0], ["B", "2a", 0.1852, 0, 0.6568], ["B", "2a", 0.3834, 0, 0.6312], ["B", "2a", 0.6939, 0, 0.8083], ["B", "4b", 0.0249, 0.1625, 0.324], ["B", "4b", 0.1327, 0.2568, 0.1185], ["B", "4b", 0.2509, 0.2543, 0.5141], ["B", "4b", 0.3566, 0.161, 0.304], ["C", "2a", 0.1965, 0, 0.9944], ["C", "2a", 0.5729, 0, 0.9232], ["C", "2a", 0.8177, 0, 0.701]], "relaxed_in": "r²SCAN", "starting_structure": "a calculated one from the Alexandria database"}, "ground_state": {"method": "r²SCAN", "program": "our DFT code", "energy_above_hull_meV_per_atom": 0, "magnetic_order": "none"}, "notes_on_the_results": {"notes": ["Along at least one direction, the mobility isn't converged.", "The power factor isn't converged with the carriers' mesh of wavevectors.", "Of the electrons, 54% lie in one valley at the zone-boundary point k = (0, 0, 0.5) in the cell's reciprocal vectors and 44% in two valleys at the zone-boundary point k = (0.5, 0.5, 0) in the cell's reciprocal vectors (13 meV further from the gap). HSE06 can misplace one valley against another by 0.1 eV, which could change the mobility severalfold.", "The acoustic phonons (the three lowest branches) cause about 15% of the resistance, as found by a run with them alone.", "The permittivities are PBEsol's, with its gap widened by 0.93 eV, as much as HSE06 widens it between PBEsol's edges. 1/ε∞ − 1/ε₀, together with the polar phonons' energy, sets how strongly those of long wavelength scatter. At shorter wavelengths the scattering keeps more of PBEsol's own screening.", "The Seebeck coefficient and the power factor are from a model with these carriers alone, in which the conductivity is a power of the energy, fitted to the Boltzmann equation's solution. The power factor is the highest within the doping that the model covers, at about 10²⁰ per cm³. The model leaves out scattering by dopants, screening by their carriers, and phonon drag. In our tests on 19 samples of seven crystals, within the doping that it covers, it gave 0.3 to 1.4 times the measured Seebeck coefficients, and typically 0.8 times. It gave 1.2 to 6 times four measured power factors. Whether a crystal with so wide a gap can be doped that far isn't calculated. With a third as many wavevectors the power factor is 161% higher, so it isn't converged. On that mesh the mobility changes the other way, so the difference comes from the model's fitted exponent or the density-of-states mass.", "With PBEsol's own bands (conductivity mass 0.71 mₑ) and electronic permittivity (7.1), the mobility would be about the same. With a third as many wavevectors for the carriers, the mobility is 18% lower, so a finer mesh would probably raise it further. That is for the mean. The coarser mesh gives principal values of 150, 240 and 350, so the mobility isn't converged in at least one direction. That coarser mesh, or one like it, gave the acoustic phonons' share and the values on PBEsol's own bands, which may be far off, so the share isn't among the values."]}, "run_times": {"this_property": ["ABINIT, PBEsol search for band valleys with its ground state (15 atoms): 7.1 min on 32 vCPUs (AMD EPYC).", "ABINIT, PBEsol DFPT electron–phonon coupling with its ground state and iterative Boltzmann mobilities (15 atoms, 3×3×3 q-mesh, k-meshes up to 16×16×16 near the band edge): 3.0 h on 60 vCPUs (AMD EPYC)."]}}